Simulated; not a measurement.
{"material": "amorphous SiO₂/largely crystalline HfO₂ with an oxide layer of 50% Ge and 50% Ho", "family": "dipole layers between amorphous silica and largely crystalline hafnia", "design": {"dopant": "Ho", "codopant": "Ge", "share": 50}, "added_cations_1e14_per_cm2": {"Ge": 3.63, "Ho": 3.63}, "method": "Learned potentials made this structure. NEP89 quenched the two films, and PET-MAD relaxed them, and then, with every mass set to 25 u, melted the middle of the stack at 5000 K, held it at 3200 K for 4.5 ps, cooled it to 1400 K in 9 ps and then to 100 K, and relaxed it. r²SCAN in our DFT code at 500 eV (PAW, Γ point, dipole correction) then relaxed it for up to 12 steps, towards 0.12 eV/Å. Atoms tagged 0 stayed where the potentials put them, and those tagged 2 moved as one body. The undoped stacks' and crystalline oxides' values were calculated beforehand in our DFT code, with the same PAW files. A threshold shift is the vacuum step of a blank, which is the same stack with a layer of HfO₂, less this stack's. The learned potential is poor for open 4f shells, so it melted Y in place of Ho, and only the DFT relaxation tells the two apart. There Ho is trivalent, with its 4f electrons held in the core, so their levels are left out of the gap.", "check_against_measurements": "This method missed its check: for six elements, differences between mean shifts were 0.32 V off, where 0.25 was allowed and predicting no change gives 0.44. That supports a large change's direction, and not its size. The other quantities are unchecked. No measured shift was compared for Ge. No measured shift was compared for Ho.", "limits": "There is no silicon channel, gate metal or fixed charge, and the layer was put at the interface by hand. The potentials have no explicit long-range electrostatics. PET-MAD's energies favour large dipoles more than r²SCAN's do, so it probably exaggerates differences between layers. The slab's free faces can set its gap. The melt's height is fixed by an assumed volume for each oxide, which the added thickness mostly repeats.", "note": "This is one small glass. Its step scatters from glass to glass by 0.6 to 1.2 V, depending on the layer, so only the mean of many is a prediction. A state's shares are as our DFT code divides it among the atoms, and another division would give other shares.", "caution": "Some of these results are doubtful; see the notes after them.", "zero_of_the_shifts": "The blank only adds HfO₂ to HfO₂, which should shift nothing, yet its vacuum step lies 0.26 ± 0.05 V from that of the stack with no layer, for an unknown cause. So the zero of these shifts is unsure by about that much, and those from the blank were mostly more negative than the measured ones. This layer's mean shift is negative from the blank and positive from the stack with no layer, so the calculation doesn't show which way it moves a threshold.", "threshold_shift_of_all_cells_V": {"mean": -0.225, "standard_error": 0.069, "cells": 126, "mean_from_the_stack_with_no_layer": 0.033}, "r2SCAN": {"vacuum_step_hafnia_less_silica_eV": -0.663, "slab_gap_eV": 3.661, "highest_filled_state_shares": {"O": 0.95, "Si": 0.0, "Hf": 0.05, "Ho": 0.0, "Ge": 0.0}, "lowest_empty_state_shares": {"O": 0.59, "Si": 0.02, "Hf": 0.13, "Ho": 0.05, "Ge": 0.21}, "threshold_shift_V": -0.566, "largest_force_left_eV_per_angstrom": 0.082, "dopants": {"Ge": {"effective_coordination_number": 3.9, "oxygen_bond_angstrom": 1.757, "share_of_its_oxygens_on_Si": 0.29, "share_of_its_oxygens_on_Hf": 0.43}, "Ho": {"effective_coordination_number": 5.45, "oxygen_bond_angstrom": 2.253, "share_of_its_oxygens_on_Si": 0.22, "share_of_its_oxygens_on_Hf": 0.56}}, "Si_O_Si_bridges": 44, "oxygens_on_one_Si": 8, "O_O_bonds": 0}, "structure_from_the_learned_potentials": {"cell_angstrom": [10.5, 10.5, 29.0], "elements": "O Si O O Si Si O O O O O Si O Si O Si O O Si O O O O Si Si O Si O Si O Si O O O Si Si O O Si O O O Si O Si O Si Si Si O O O Si Si O O O Si O O O O O O O Si O O O O O O O O O Hf Hf O O O O O O O O Hf O O O O O O O Hf O O O O O O Hf Hf O O O O Hf O Hf Hf O O O Hf Hf O O O O Hf O O O Hf O Hf O O O Hf Hf Hf O Hf O Hf O Hf Hf Hf Hf O O Hf O Ho O Ge Ge O O Ho O Ge O O O O Ho O Ho O O O O Ge", "tags": "1000001100100110001011011011110010101011100100010011000011100010000010102122111222221221122212122111122111111221111212211121222222222211112211111111111111111111111111", "positions_angstrom": [[8.408, 9.378, 9.557], [5.124, 1.172, 6.153], [5.323, 3.706, 8.491], [8.865, 1.651, 5.856], [7.66, 2.62, 6.374], [10.136, 1.412, 6.826], [7.874, 1.167, 12.249], [3.548, 0.328, 10.467], [8.237, 4.099, 6.122], [4.528, 6.225, 8.497], [0.065, 8.533, 12.198], [8.641, 9.618, 7.982], [7.549, 8.554, 5.131], [3.554, 1.003, 11.935], [2.612, 0.266, 13.022], [0.167, 6.698, 8.517], [8.772, 8.165, 7.28], [3.753, 8.69, 8.958], [2.777, 9.938, 9.344], [9.89, 0.076, 7.704], [9.369, 4.181, 10.08], [5.103, 1.154, 12.456], [0.75, 8.021, 7.72], [1.005, 8.213, 10.882], [1.309, 0.59, 14.0], [2.434, 0.303, 8.016], [7.229, 8.729, 10.456], [7.836, 7.846, 11.646], [2.384, 3.765, 11.004], [3.424, 4.482, 9.979], [5.025, 7.752, 8.541], [9.002, 6.321, 5.312], [6.25, 1.854, 10.218], [10.246, 2.674, 7.854], [9.436, 1.654, 12.069], [6.013, 2.256, 8.688], [10.483, 0.839, 13.013], [3.163, 4.462, 7.093], [10.24, 2.89, 9.526], [2.118, 4.766, 12.23], [6.333, 9.881, 11.1], [3.552, 1.296, 5.772], [1.809, 5.321, 6.791], [6.615, 7.638, 16.009], [9.44, 5.14, 6.34], [1.423, 5.681, 8.344], [2.34, 0.419, 6.407], [8.984, 4.514, 11.646], [8.935, 7.883, 5.672], [7.305, 10.165, 7.258], [1.343, 9.528, 9.995], [9.507, 3.225, 12.493], [4.047, 4.688, 8.485], [1.264, 8.144, 6.171], [5.156, 1.198, 7.79], [0.493, 4.634, 6.071], [6.223, 7.795, 9.62], [6.432, 0.926, 11.538], [9.747, 1.61, 10.444], [9.471, 5.82, 7.818], [0.996, 1.225, 6.001], [10.416, 8.448, 5.268], [2.393, 7.6, 11.291], [2.024, 6.709, 5.925], [6.22, 2.295, 5.662], [6.49, 9.203, 6.21], [7.465, 2.416, 7.979], [5.609, 8.139, 7.065], [10.488, 7.204, 10.025], [2.268, 9.375, 5.884], [1.251, 3.185, 10.012], [5.518, 10.246, 5.475], [4.416, 5.008, 23.819], [4.908, 4.56, 15.635], [6.9, 10.257, 22.052], [8.375, 3.258, 23.438], [9.676, 6.6, 19.751], [5.585, 8.493, 20.261], [3.103, 5.14, 19.363], [1.65, 3.254, 22.053], [4.418, 8.506, 23.816], [6.897, 3.259, 22.056], [9.622, 3.266, 21.851], [4.418, 1.507, 23.816], [6.904, 1.579, 16.396], [5.785, 5.008, 22.346], [4.375, 10.26, 21.859], [6.089, 9.665, 14.317], [8.436, 4.896, 19.887], [1.65, 6.754, 22.055], [1.976, 1.502, 23.866], [9.67, 1.51, 23.805], [5.393, 1.531, 20.232], [0.537, 5.005, 22.338], [3.207, 8.789, 19.311], [7.23, 8.509, 23.867], [1.975, 5.002, 23.868], [1.228, 9.793, 14.995], [3.209, 2.239, 18.683], [5.785, 3.727, 18.188], [2.14, 2.094, 17.011], [0.54, 8.504, 22.335], [4.372, 6.76, 21.86], [5.516, 5.137, 20.31], [8.037, 7.223, 18.767], [0.565, 3.219, 18.081], [6.534, 3.688, 16.212], [3.878, 9.081, 16.294], [5.197, 0.026, 16.004], [0.54, 1.504, 22.335], [7.231, 1.507, 23.866], [2.345, 4.082, 16.475], [7.309, 4.128, 14.39], [10.395, 10.116, 19.061], [4.488, 3.327, 19.671], [1.976, 8.506, 23.866], [8.095, 2.4, 18.841], [6.899, 6.757, 22.056], [1.653, 10.255, 22.05], [1.568, 5.124, 18.017], [5.225, 6.673, 18.201], [7.665, 5.15, 16.96], [9.669, 5.01, 23.812], [9.762, 3.219, 19.65], [9.67, 8.506, 23.807], [8.376, 6.756, 23.439], [4.37, 3.263, 21.861], [9.623, 6.759, 21.85], [7.228, 5.007, 23.869], [3.121, 3.254, 23.445], [8.376, 10.256, 23.436], [5.787, 1.507, 22.344], [9.626, 10.258, 21.85], [3.122, 10.254, 23.442], [0.171, 8.437, 20.137], [6.853, 5.49, 18.794], [0.126, 1.402, 20.116], [4.057, 6.952, 19.728], [3.122, 6.754, 23.445], [5.788, 8.508, 22.344], [4.64, 10.111, 19.736], [10.302, 6.065, 17.871], [0.476, 4.986, 20.148], [1.793, 8.957, 16.72], [5.949, 6.76, 13.42], [3.088, 3.984, 14.34], [8.593, 7.772, 14.202], [9.258, 7.467, 12.561], [6.789, 8.073, 14.335], [4.797, 4.439, 12.802], [5.83, 0.018, 18.047], [8.776, 7.263, 16.733], [1.568, 1.938, 14.896], [6.405, 4.924, 13.17], [2.99, 2.506, 11.841], [7.378, 4.784, 11.706], [3.13, 6.202, 14.386], [10.426, 8.671, 17.387], [3.669, 6.384, 12.372], [8.578, 10.312, 18.308], [4.365, 6.734, 16.13], [3.939, 1.488, 16.024], [1.461, 0.207, 17.775], [2.354, 6.948, 17.22], [9.695, 5.803, 12.356], [7.378, 1.038, 18.045]]}, "structure_after_r2SCAN": {"cell_angstrom": [10.5, 10.5, 29.0], "elements": "O Si O O Si Si O O O O O Si O Si O Si O O Si O O O O Si Si O Si O Si O Si O O O Si Si O O Si O O O Si O Si O Si Si Si O O O Si Si O O O Si O O O O O O O Si O O O O O O O O O Hf Hf O O O O O O O O Hf O O O O O O O Hf O O O O O O Hf Hf O O O O Hf O Hf Hf O O O Hf Hf O O O O Hf O O O Hf O Hf O O O Hf Hf Hf O Hf O Hf O Hf Hf Hf Hf O O Hf O Ho O Ge Ge O O Ho O Ge O O O O Ho O Ho O O O O Ge", "tags": "1000001100100110001011011011110010101011100100010011000011100010000010102122111222221221122212122111122111111221111212211121222222222211112211111111111111111111111111", "positions_angstrom": [[8.414, 9.382, 9.556], [5.124, 1.172, 6.153], [5.323, 3.706, 8.491], [8.865, 1.651, 5.856], [7.66, 2.62, 6.374], [10.136, 1.412, 6.826], [7.809, 1.069, 12.212], [3.555, 0.351, 10.407], [8.237, 4.099, 6.122], [4.528, 6.225, 8.497], [0.081, 8.453, 12.196], [8.641, 9.618, 7.982], [7.549, 8.554, 5.131], [3.507, 0.936, 11.903], [2.54, 0.121, 12.894], [0.167, 6.698, 8.517], [8.772, 8.165, 7.28], [3.753, 8.69, 8.958], [2.769, 9.93, 9.333], [9.89, 0.076, 7.704], [9.476, 4.162, 10.03], [5.048, 1.09, 12.449], [0.75, 8.021, 7.72], [0.995, 8.201, 10.852], [1.217, 0.427, 13.86], [2.434, 0.303, 8.016], [7.21, 8.727, 10.412], [7.81, 7.877, 11.631], [2.345, 3.65, 10.935], [3.369, 4.425, 9.936], [5.025, 7.752, 8.541], [9.002, 6.321, 5.312], [6.211, 1.866, 10.225], [10.246, 2.674, 7.854], [9.357, 1.565, 11.994], [6.013, 2.256, 8.688], [10.4, 0.689, 12.868], [3.163, 4.462, 7.093], [10.246, 2.818, 9.503], [1.968, 4.668, 12.103], [6.248, 9.865, 10.975], [3.552, 1.296, 5.772], [1.809, 5.321, 6.791], [6.458, 7.423, 15.718], [9.44, 5.14, 6.34], [1.423, 5.681, 8.344], [2.34, 0.419, 6.407], [8.958, 4.441, 11.559], [8.935, 7.883, 5.672], [7.305, 10.165, 7.258], [1.335, 9.539, 10.0], [9.428, 3.136, 12.411], [4.047, 4.688, 8.485], [1.264, 8.144, 6.171], [5.156, 1.198, 7.79], [0.493, 4.634, 6.071], [6.252, 7.756, 9.576], [6.366, 0.877, 11.507], [9.647, 1.556, 10.366], [9.471, 5.82, 7.818], [0.996, 1.225, 6.001], [10.416, 8.448, 5.268], [2.382, 7.547, 11.17], [2.024, 6.709, 5.925], [6.22, 2.295, 5.662], [6.49, 9.203, 6.21], [7.465, 2.416, 7.979], [5.609, 8.139, 7.065], [10.444, 7.217, 10.01], [2.268, 9.375, 5.884], [1.289, 2.961, 9.942], [5.518, 10.246, 5.475], [4.164, 4.745, 23.377], [4.832, 4.346, 15.258], [6.649, 9.994, 21.61], [8.124, 2.995, 22.996], [9.504, 6.344, 19.329], [5.148, 8.282, 19.797], [2.957, 4.776, 19.07], [1.399, 2.991, 21.611], [4.167, 8.243, 23.374], [6.646, 2.996, 21.614], [9.371, 3.003, 21.409], [4.167, 1.244, 23.374], [6.722, 1.297, 15.949], [5.534, 4.745, 21.904], [4.124, 9.996, 21.417], [6.009, 9.457, 13.947], [8.274, 4.634, 19.465], [1.399, 6.491, 21.613], [1.724, 1.239, 23.424], [9.419, 1.246, 23.363], [5.302, 1.298, 19.814], [0.286, 4.742, 21.896], [2.892, 8.773, 18.633], [6.978, 8.246, 23.425], [1.724, 4.739, 23.426], [1.184, 9.686, 14.892], [3.151, 1.693, 18.379], [5.603, 3.468, 17.756], [1.976, 1.82, 16.733], [0.289, 8.24, 21.894], [4.12, 6.497, 21.418], [5.376, 4.81, 19.889], [7.868, 6.968, 18.385], [0.443, 2.933, 17.737], [6.434, 3.43, 15.839], [3.761, 8.772, 15.863], [5.016, -0.213, 15.594], [0.289, 1.241, 21.893], [6.98, 1.244, 23.424], [2.332, 3.814, 16.277], [7.182, 3.866, 14.012], [10.138, 9.863, 18.727], [4.313, 3.069, 19.26], [1.724, 8.242, 23.424], [7.955, 2.147, 18.293], [6.648, 6.494, 21.614], [1.402, 9.992, 21.608], [1.418, 4.825, 17.749], [5.067, 6.422, 17.855], [7.526, 4.915, 16.57], [9.417, 4.747, 23.37], [9.544, 2.954, 19.238], [9.419, 8.243, 23.365], [8.125, 6.493, 22.998], [4.119, 3.0, 21.419], [9.372, 6.495, 21.409], [6.977, 4.744, 23.427], [2.87, 2.99, 23.003], [8.125, 9.993, 22.994], [5.536, 1.244, 21.903], [9.375, 9.995, 21.409], [2.871, 9.99, 23.0], [-0.008, 8.156, 19.744], [6.681, 5.228, 18.409], [-0.133, 1.156, 19.728], [3.73, 6.791, 19.173], [2.871, 6.49, 23.003], [5.537, 8.245, 21.902], [4.347, 10.017, 19.286], [10.174, 5.797, 17.445], [0.296, 4.723, 19.72], [1.761, 8.753, 16.66], [5.838, 6.567, 13.158], [2.985, 3.77, 14.139], [8.508, 7.61, 14.076], [9.251, 7.393, 12.473], [6.688, 7.876, 14.058], [4.673, 4.304, 12.493], [5.624, -0.226, 17.63], [8.659, 7.01, 16.387], [1.418, 1.837, 14.664], [6.283, 4.754, 12.86], [2.928, 2.439, 11.875], [7.359, 4.729, 11.46], [2.941, 5.983, 14.226], [10.339, 8.376, 17.078], [3.532, 6.226, 12.255], [8.359, 10.012, 17.881], [4.299, 6.509, 15.822], [3.759, 1.232, 15.645], [1.175, 0.037, 17.511], [2.412, 6.677, 17.262], [9.64, 5.72, 12.308], [7.185, 0.754, 17.595]]}, "notes_on_the_results": {"known_limit": "Where our DFT code holds a lanthanide's 4f shell in the core, it uses pslibrary's PAW files with an added f projector. That projector was set by agreement with VASP, so a repeat in VASP isn't wholly independent. "}, "run_times": ["melt and quench of 2 cells with the learned potential PET-MAD, 64 runs (166 atoms): 2,345 to 5,804 s each on 4 vCPUs (AMD EPYC, Intel Xeon).", "r²SCAN relaxation in our DFT code, 127 runs (166 atoms): 104 to 1,293 s each on 16 vCPUs (AMD EPYC, Intel Xeon).", "HSE06 single point in our DFT code, 4 runs (166 atoms): 643 to 992 s each on 16 vCPUs (AMD EPYC)."]}